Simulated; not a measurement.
{"formula": "NiS", "space_group": "P6_3/mmc", "property": "relaxed structure and ground state", "method": {"name": "r²SCAN", "program": "dft", "in_general": "The crystal is relaxed with density functional theory in a plane-wave PAW code, using r²SCAN, a meta-GGA functional, with spin. DFT starts from a learned potential's guess (PET-MAD or PET-OMat) where that lies near the starting structure, and from the starting structure too where the guess goes far. A few collinear magnetic orders are tried wherever a moment survives, and the relaxation keeps the starting symmetry unless such an order lowers it. All this is at 0 K, for perfectly ordered crystals, without zero-point energy, spin–orbit coupling, a Hubbard U or long-range dispersion forces."}, "values": {"volume_Å3_per_atom": 14.04, "density_g_per_cm3": 5.37, "formation_energy_eV_per_atom": -0.486, "cohesive_energy_eV_per_atom": 4.29, "band_gap_eV": 0.67, "least_direct_gap_eV": 0.99, "magnetic_order": "antiferromagnetic", "net_spin_moment_μB_per_formula_unit": 0.0, "largest_atomic_spin_moment_μB": 1.21}, "structure": {"cell": {"a": 3.466, "c": 5.395}, "sites": [["Ni", "2a", 0, 0, 0], ["S", "2c", "1/3", "2/3", 0.25]], "relaxed_in": "r²SCAN", "starting_structure": "a measured one from the Crystallography Open Database", "before_relaxation": {"space_group": "P6_3/mmc", "cell": {"a": 3.439, "c": 5.351}, "sites": [["Ni", "2a", 0, 0, 0], ["S", "2c", "1/3", "2/3", 0.25]]}}, "measured": ["Measured at 300 K: a = 3.439 Å and c = 5.351 Å (Trahan et al., Physical Review B, 1970; COD 9009240). The relaxed volume is 2.4% larger."], "notes_on_the_results": {"notes": ["Relaxed NiS: space group P6_3/mmc, 4 atoms in the primitive cell, 14.04 Å³ per atom, 5.37 g/cm³", "Neighbours: Ni has 6 S at 2.41 Å and 2 Ni at 2.70 Å [NiS₆ octahedron]. S has 6 Ni at 2.41 Å.", "Formation energy: −0.486 eV per atom, from ferromagnetic fcc Ni (space group Fm-3m) and orthorhombic S₈ (space group Fddd).", "Magnetism: antiferromagnetic, with no net moment. Spins are opposed in all of the Ni–Ni pairs at 2.70 Å and in none at 3.47 Å. The spins form alternating (001) layers, 2.7 Å apart. The moments within atomic spheres, whose radii are about 0.4 of each atom's shortest bond and so grow with it, are Ni ±1.21 μB.", "This is the lowest state found from 15 collinear starts. On one structure close to the final one, rougher runs with fewer k-points give the states these energies in meV per Ni, by the share of Ni–Ni pairs that are opposed: this order (all at 2.70 Å, none at 3.47 Å and all at 4.39 Å), −279; half at 2.70 Å, none at 3.47 Å and half at 4.39 Å, −166; none at 2.70 Å, 2/3 at 3.47 Å and 2/3 at 4.39 Å, −145; half at 2.70 Å, 2/3 at 3.47 Å and half at 4.39 Å, −137; parallel, 0. With each relaxed and with the full k-points, this state lies 272 meV per Ni below the state without moments. The list leaves out further states, from −127 up. In the list, the states at −145, −137 and 0 are metals.", "Band gap (r²SCAN): 0.67 eV, indirect, from A to a point near k = (0.25, 0, 0.4). The least direct gap is 0.99 eV, at a point near k = (0.21, 0, 0.43). Here k is in the reciprocal axes of the conventional cell."]}, "run_times": {"this_calculation": ["r²SCAN single point, 19 runs: from 4 s (4 atoms, 700 k-points, light settings) to 12 s (8 atoms, 400 k-points, spin-polarised, light settings) on 4 vCPUs (AMD EPYC), summing to 2.3 min.", "r²SCAN relaxation, 5 runs (4 atoms, spin-polarised): from 12 s (486 k-points, 6 steps) to 16 s (847 k-points, 10 steps) on 4 vCPUs (AMD EPYC), summing to 74 s.", "r²SCAN relaxation, 3 runs (spin-polarised): from 10 s (8 atoms, 360 k-points, 6 steps) to 16 s (4 atoms, 4,693 k-points, 6 steps) on 16 vCPUs, summing to 39 s.", "r²SCAN single point with band energies, 3 runs (4 atoms, 847 k-points, spin-polarised): from 10 s (bands at 105 k-points) to 14 s (bands at 277 k-points) on 4 vCPUs (AMD EPYC), summing to 34 s.", "Together these used 27 vCPU-minutes."]}}